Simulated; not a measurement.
{"formula": "SnGeO4", "space_group": "Cmmm", "property": "point defect", "of": {"defect": "Tm on Sn's site"}, "method": {"name": "HSE06 supercell at one k-point, with the atoms held where r²SCAN left them after a search in PBEsol, and corrected for its size, with the 4f electrons of Tm held in the core, as many as Tm³⁺ has", "program": "VASP 6.6.1, with our DFT code for the band gap and the permittivities, and pydefect 0.10.1 for the correction", "known_error": "This sort of defect wasn't checked systematically, but donors' levels deeper than 0.1 eV were 0.3 eV from measured ones on average, and anion vacancies' 0.5 eV; any level at which the 4f shell of Tm gains or loses an electron is missing, and so is any charge that needs one; it binds localised holes less deeply than our study in r²SCAN, by up to 2 eV in the widest gaps."}, "notes": ["Charges from +1 to −1 were calculated, in a supercell of 78 atoms whose images lie 9.7 Å apart. There, at one mean-value k-point, away from Γ, VASP relaxed six defect structures with PBEsol, and then, with r²SCAN, the best at each charge that the defect held. A relaxation stops, often at its first step in the second functional, once it is predicted to gain under 4 meV more in the first or 8 meV in the second, and that gain is counted. One that runs out of steps may have up to 50 meV left. The size correction (after Kumagai and Oba) uses a static permittivity of 11.7 to 13.8 by axis.", "The 4f electrons of Tm are held in the core, so any band edge, level or trapping that they would bring is left out.", "Only the nearest neighbours are listed, so longer bonds may be left out.", "The remaining notes are on the crystal's structure and ground state.", "The gap of an oxide of Zn, Cd, In or tetravalent Sn in r²SCAN is often half the real one."], "caution": "Some of these results are doubtful; see the notes after them.", "structure": {"cell": {"a": 6.428, "b": 6.545, "c": 3.043}, "sites": [["Sn", "2a", 0, 0, 0], ["Ge", "2c", 0.5, 0, 0.5], ["O", "4h", 0.2084, 0, 0.5], ["O", "4i", 0, 0.3166, 0]], "relaxed_in": "r²SCAN", "starting_structure": "a calculated one from the Open Quantum Materials Database"}, "values": {"host_band_gap_eV": 2.97, "stable_charges": [0, -1], "further_charges_may_be_stable": true, "transition_levels": [{"charges": "0/-1", "above_valence_band_eV": null, "below_conduction_band_eV": null}]}, "ground_state": {"method": "r²SCAN", "program": "our DFT code", "energy_above_hull_meV_per_atom": 51, "magnetic_order": "none"}, "notes_on_the_results": {"notes": ["VASP then ran HSE06 on two of the defect's structures and on the perfect cell, with the atoms held. Those are the states that were stable in r²SCAN or might become so, and the hybrid hasn't tested any other charge. The valence-band top is the perfect cell's highest level, moved by r²SCAN's step from its k-point to the true top, and the gap of 3.0 eV is HSE06's by our DFT code. These values leave out spin–orbit coupling, which hardly changes the ground state's gap.", "As the Fermi level rises through the gap, the defect's charge goes from 0 to −1. (0/−1) isn't settled: at a charge of 0, the study in r²SCAN, with self-interaction taken out, traps its hole, and the hybrid binds it less than that study does, and by under 0.6 eV if at all, on a structure from that study. It isn't known whether the defect can turn positive.", "Counting from the valence-band top, the study from r²SCAN's energies, in the same gap, has (0/−1) at 0.78 eV. That study's energy at a charge of 0 isn't plain r²SCAN's, whose self-interaction tends to spread a carrier. The trapped hole's energy is taken from its orbital, as calculated in the same structure without that carrier.", "At a charge of −1, it has 6 O at 2.13 to 2.17 Å, where Sn had 6 O at 2.03 to 2.07 Å.", "With self-interaction taken out, the study in r²SCAN traps a hole 0.78 eV from the valence-band top, at a charge of 0. Methods can differ by half an eV or more on such a carrier, even on one structure.", "These further numbers aren't settled. A state at a charge of 0 isn't counted, since a carrier is bound less than in r²SCAN with its self-interaction taken out. If it is counted, then by HSE06's own states, at 0 and −1, (0/−1) lies 0.46 eV above the valence-band top.", "No starting structure put a second hole into the first one's distortion, so a state with two may lie lower than any here, which would deepen its level or add one.", "HSE06 often makes so wide a gap too narrow, by a few tenths of an eV or, in the widest, by over 2 eV, so levels may lie further from one edge or both than is given, and one just inside the true gap may be missed."]}, "run_times": {"this_property": ["Our DFT code, r²SCAN single point (6 atoms, 128 k-points): 4 s on 4 vCPUs (Intel Xeon 6975P-C).", "Our DFT code, HSE06 single point (6 atoms, 128 k-points): 8 s on 16 vCPUs (Intel Xeon).", "Our DFT code, r²SCAN single point with band energies (6 atoms, 432 k-points, bands at 4 k-points): 6 s on 4 vCPUs (Intel Xeon 6975P-C).", "Our DFT code, r²SCAN DFPT Γ-point phonons, permittivity and Born charges with their ground state (6 atoms, 216 k-points, further k-points of its own for the field's response): 48 s on 4 vCPUs (Intel Xeon 6975P-C).", "pydefect, finite-size charge corrections, 13 runs: 2 s each on 4 vCPUs, summing to 26 s.", "Its runs, timed or not, include those on the perfect crystal, and the semilocal search for the defect's structures."]}}